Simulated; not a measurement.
{"formula": "CeCu2Si2", "space_group": "I4/mmm", "property": "relaxed structure and ground state", "method": {"name": "HSEsol", "program": "dft", "in_general": "The crystal is relaxed with density functional theory in a plane-wave PAW code, using HSEsol, a hybrid of PBEsol with a quarter of exact exchange at short range, with spin. DFT starts from a learned potential's guess (PET-MAD or PET-OMat) where that lies near the starting structure, and from the starting structure too where the guess goes far. A few collinear magnetic orders are tried wherever a moment survives, and the relaxation keeps the starting symmetry unless such an order lowers it. All this is at 0 K, for perfectly ordered crystals, without zero-point energy, spin–orbit coupling, a Hubbard U or long-range dispersion forces. Here r²SCAN relaxes each crystal first and searches its magnetic orders. HSEsol then relaxes it again on a coarser k-mesh, and its energy is corrected to the usual mesh by the change that r²SCAN shows between the two. In HSE06, where we tested it, that leaves an error of about 2 meV per atom in an insulator, and up to 20 in a metal. Where both functionals give a crystal no moments and a gap of over 0.15 eV, and r²SCAN shows that the coarser mesh displaces its structure, that is corrected in the same way.", "caveats": ["Elemental Ce has several states of the f electrons in HSEsol, and we haven't checked that the lowest is found. So a formation energy is less sure than usual.", "HSEsol keeps HSE06's screening length, which HSE06's authors chose partly by its agreement with 13 solids' measured band gaps."]}, "notes": ["Ce's 4f electrons are in the valence. Functionals often place such levels poorly, and we haven't tested HSEsol on them.", "HSEsol began from r²SCAN's result, and ran on a coarser k-mesh. Its energy is corrected to the usual mesh by the change that r²SCAN shows between the two, which in a metal leaves it uncertain by 5 to 20 meV per atom.", "Elemental Ce has several states of the f electrons in HSEsol, and we haven't checked that the lowest is found. So a formation energy is less sure than usual."], "structure": {"cell": {"a": 4.065, "c": 9.854}, "sites": [["Ce", "2a", 0, 0, 0], ["Cu", "4d", 0, 0.5, 0.25], ["Si", "4e", 0, 0, 0.3783]], "relaxed_in": "HSEsol", "starting_structure": "a measured one from the Crystallography Open Database", "before_relaxation": {"space_group": "I4/mmm", "cell": {"a": 4.092, "c": 9.91}, "sites": [["Ce", "2a", 0, 0, 0], ["Cu", "4d", 0, 0.5, 0.25], ["Si", "4e", 0, 0, 0.3794]]}}, "values": {"volume_Å3_per_atom": 16.28, "density_g_per_cm3": 6.6, "formation_energy_eV_per_atom": -0.698, "band_gap_eV": 0.0, "magnetic_order": "ferromagnetic", "net_spin_moment_μB_per_formula_unit": 1.02, "largest_atomic_spin_moment_μB": 0.96}, "measured": ["Measured at 198 K: a = 4.092 Å and c = 9.910 Å (Cao et al., Crystal Growth & Design, 2011; COD 4500157). The relaxed volume is 1.9% smaller. In the measured cell, the relaxed fractional coordinates put every atom within 0.02 Å of its measured place."], "notes_on_the_results": {"notes": ["Relaxed CeCu₂Si₂: space group I4/mmm, 5 atoms in the primitive cell, 16.28 Å³ per atom, 6.60 g/cm³", "Neighbours: Ce has 8 Si at 3.11 Å and 8 Cu at 3.19 Å [2 more Si at 3.73 Å]. Cu has 4 Si at 2.39 Å, 4 Cu at 2.87 Å and 4 Ce at 3.19 Å. Si has 4 Cu at 2.39 Å, 1 Si at 2.40 Å and 4 Ce at 3.11 Å [1 more Ce at 3.73 Å].", "Formation energy: −0.698 eV per atom, from fcc Ce (space group Fm-3m, ferromagnetic in the lowest state that our search found in HSEsol), fcc Cu (space group Fm-3m) and Si (space group Fd-3m).", "Magnetism: ferromagnetic, with a net moment of 1.02 μB per formula unit (μ₀M = 0.146 T). The moments within atomic spheres, whose radii are about 0.4 of each atom's shortest bond and so grow with it, are Ce 0.96 μB. r²SCAN searched the magnetic orders from five collinear starts, and its best with opposed spins was then relaxed in HSEsol too. In HSEsol that lies 71 meV per Ce above parallel spins, give or take 100 on these k-meshes, which is too little to rank them. In r²SCAN itself, the best order with opposed spins lies 9.5 meV per Ce below parallel spins.", "r²SCAN had relaxed the crystal to 16.40 Å³ per atom.", "Band gap (HSEsol): none, so it is a metal."]}, "run_times": {"this_calculation": ["r²SCAN single point, 13 runs: from 13 s (5 atoms, 400 k-points, light settings) to 94 s (5 atoms, 1,125 k-points, spin-polarised) on 4 vCPUs, summing to 8.0 min.", "r²SCAN single point, 5 runs (10 atoms, spin-polarised): from 13 s (256 k-points, light settings) to 12 min (576 k-points) on 16 vCPUs, summing to 20 min.", "r²SCAN relaxation (5 atoms, 512 k-points, spin-polarised, 7 steps): 2.4 min on 4 vCPUs (Intel Xeon).", "r²SCAN relaxation, 3 runs (spin-polarised): from 22 s (5 atoms, 1,125 k-points, 3 steps) to 7.2 min (10 atoms, 240 k-points, 4 steps) on 16 vCPUs, summing to 8.8 min.", "HSEsol single point, 4 runs (spin-polarised): from 41 s (5 atoms, 6×6×6 k-mesh) to 16 min (10 atoms, 108 k-points) on 16 vCPUs, summing to 28 min.", "PBEsol+U single point, 4 runs (spin-polarised): from 3 s (5 atoms, 32 k-points) to 19 s (10 atoms, 25 k-points) on 4 vCPUs (AMD EPYC), summing to 37 s.", "PBEsol+U search for the lowest filling of the orbitals, 2 runs (spin-polarised, light settings): 5 s (5 atoms, 32 k-points) and 20 s (10 atoms, 25 k-points) on 4 vCPUs (AMD EPYC).", "HSEsol relaxation, 2 runs (spin-polarised, 5 steps): 4.0 min (5 atoms, 6×6×6 k-mesh) and 23 min (10 atoms, 108 k-points) on 16 vCPUs (AMD EPYC).", "Together these used 23 vCPU-hours."]}}